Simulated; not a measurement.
{"fragment": "PtF4", "formula": "PtF4", "face": "Pt(111)", "about": "Part of a network of reactions for the thermal atomic layer deposition of Pt on itself. The slab was cut from the crystal at rev-vdW-DF2's lattice (a = 3.954 Å), and is 6.8 Å thick, with its lowest 50% of atoms held. In rev-vdW-DF2's tests of this slab with Cl, CO and an adatom, a finer k-mesh than the energies' moved an energy of adsorption by up to 0.02 eV (1.5%), a wider cell (where the site was the same) by 0.03 eV (1.7%), and more held layers by 0.04 eV (2.7%), where the percentages are of those energies' mean size.", "method": "Plane-wave PAW DFT. rev-vdW-DF2 made the structures and vibrations, from starts that learned potentials proposed, and r²SCAN+rVV10, optB88-vdW and RPBE are single points on those structures. optB88-vdW is close kin to rev-vdW-DF2, so their agreement shows little, and RPBE has no dispersion, so it binds large fragments too weakly. A star marks what is adsorbed. Each fragment is alone in its cell on a clean face, where a film that grows is crowded and rough. Energies are electronic, with no zero-point energy unless they say so. The slab is Pt76, with its lowest 38 atoms held, in a cell of 1.29 nm² by 22.5 Å, with a dipole correction. Its k-mesh is 2×2 shifted for structures and 3×3 shifted for energies, which are extrapolated from a Gaussian smearing of 0.2 eV. Each energy had a search for lower electronic states. rev-vdW-DF2's also tested for a magnet, and the other methods have spin only where it found one. Free molecules and solids were relaxed in rev-vdW-DF2 too, in cells and meshes of their own, and each method has one cutoff for them and the slab. Atoms count as bonded within 1.22 times the sum of their covalent radii plus 0.1 Å, and hollows of different stacking aren't told apart. Wavenumbers are with the slab held still, so by the reduced mass the stretch of a bond to one of its atoms is too low, by up to about half where that atom is much the lighter.", "search": "The learned potential PET-MAD relaxed 112 starts, which were made by docking it at random sites. It then tried 96 changes to the lowest. Another learned potential relaxed 144 more starts. DFT relaxed 3 of the proposed structures.", "known_errors": ["Against 9 binding energies of H, O and small molecules on Ru, Rh and Ir, derived from measurements, the mean absolute error was 0.33 eV (29% of the mean size) in rev-vdW-DF2, 0.49 (43%) in r²SCAN+rVV10, 0.33 (29%) in optB88-vdW and 0.29 (25%) in RPBE. In rev-vdW-DF2, all of them were too strong. RPBE's error is mostly that of NH₃ and two alkanes, which it binds too weakly or not at all. In rev-vdW-DF2, 7 differences between them of over 0.2 eV (0.61 on average) were 25% off, and 100% had the right sign. So rev-vdW-DF2 missed our pass mark (0.2 eV and 25%, with differences under 50% off and 85% right in sign). Trends between faces are barely tested. No measured case had a halogen, a precursor or a large ligand, or was on Mo or a compound.", "In all 26 whole reactions that were checked against tabulated enthalpies (of metal halides, carbonyls and RuO₄), all four methods put the way from the gaseous precursor to the film too far uphill, by a mean 1.6 to 1.9 eV a molecule (47% to 57% of the mean size). Their spread doesn't show this error, and how it's shared among the steps is unknown.", "A random 75 early fragments were searched again, about three times as hard and from another seed. In rev-vdW-DF2 that found a state over 0.1 eV lower (3% of a mean formation energy) in 6 of them, by at most 0.8 eV. The larger ones among them had had about 50 to 65 starts on PET-MAD, where later ones have 112."], "first_starts_that_became_something_else_on_PET-MAD": {"PtF2* + 2 F*": 1, "PtF3* + F*": 1}, "adsorption_energy_eV": {"reaction": "PtF4(g) → PtF4*", "unpaired_electrons_in_the_gas": 2, "rev-vdW-DF2": -2.74, "r²SCAN+rVV10": -3.36, "optB88-vdW": -2.87, "RPBE": -1.48, "range": "1.88 eV, 72% of their mean size (0.62 eV without RPBE)", "signs": "agree"}, "formation_energy_eV": {"reaction": "Pt(solid) + 4 HF(g) → PtF4* + 2 H2(g)", "rev-vdW-DF2": 3.05, "r²SCAN+rVV10": 2.56, "optB88-vdW": 2.67, "RPBE": 3.92, "range": "1.36 eV, 45% of their mean size (0.49 eV without RPBE)", "signs": "agree"}, "desorption": {"about": "Whole, by detailed balance with an ideal gas, assuming that every collision sticks with no barrier, on 15 sites a nm². It may react sooner. The adsorbate's atoms vibrate harmonically on a rigid slab, with imaginary modes and those under 50 cm⁻¹ raised to that, which understates the entropy of what is loosely bound.", "°C": [200, 300, 400], "rev-vdW-DF2_zero_point_change_on_adsorbing_eV": 0.01, "free_energy_of_adsorption_at_10_Pa_eV": {"rev-vdW-DF2": [-1.44, -1.19, -0.93], "r²SCAN+rVV10": [-2.06, -1.8, -1.54], "optB88-vdW": [-1.57, -1.31, -1.05], "RPBE": [-0.18, 0.08, 0.33]}, "log10_rate_constant_per_s": {"rev-vdW-DF2": [-11.7, -6.8, -3.4], "r²SCAN+rVV10": [-18.2, -12.2, -7.9], "optB88-vdW": [-13.0, -7.8, -4.3], "RPBE": [1.7, 4.3, 6.1], "range": [19.9, 16.5, 14.0], "range_without_RPBE": [6.5, 5.4, 4.5]}}, "in_rev-vdW-DF2": {"bonded": "Pt to 1 Pt; F to 1 Pt (×2)", "bonds_to_the_slab_Å": {"Pt1–Pt(s)": [2.55], "F3–Pt(s)": [2.24], "F5–Pt(s)": [2.24]}, "own_bonds_Å": {"Pt1–F2": 1.93, "Pt1–F3": 2.0, "Pt1–F4": 1.93, "Pt1–F5": 2.0}, "bader_charge_e": -0.93, "bader_charges_e": {"Pt1": 1.3, "F2": -0.55, "F3": -0.56, "F4": -0.55, "F5": -0.56}, "work_function_eV": {"clean": 5.95, "with_it": 6.57}, "d_band_centre_of_the_bonded_atoms_when_clean_eV": -2.18, "largest_move_of_a_slab_atom_Å": 0.1, "wavenumbers_cm-1": "31 40 61 100 123 157 167 217 229 265 280 455 460 564 564", "poses_and_their_eV_above_it_on_the_structures_mesh": [["Pt to 1 Pt; F to 1 Pt (×2)", 0.0], ["Pt to 1 Pt; F to 1 Pt (×2)", 0.02]], "structure_Å": "Pt1 0.00 0.00 2.43; F2 -1.17 -1.52 2.69; F3 1.58 -1.21 2.18; F4 -1.48 1.21 2.69; F5 1.26 1.53 2.18; Pt(s) -0.49 -0.05 -0.08; Pt(s) 2.15 -1.19 0.01; Pt(s) 1.82 1.66 0.01"}, "run_times": ["a search for a fragment's poses with the learned potential PET-MAD (81 atoms): 512 s on 16 vCPUs (AMD EPYC).", "relaxations with a learned potential, and not DFT (81 atoms): 20 s on one shared H100.", "rev-vdW-DF2 relaxation of a slab, 4 runs (76 to 81 atoms): 85 to 258 s each on 16 vCPUs (AMD EPYC, Intel Xeon).", "rev-vdW-DF2 single point on a slab, with a search for lower electronic states, 3 runs (76 to 81 atoms): 46 to 846 s each on 16 vCPUs (AMD EPYC, Intel Xeon).", "r²SCAN+rVV10 single point on a slab, with a search for lower electronic states, 2 runs (76 to 81 atoms): 208 to 437 s each on 16 vCPUs (AMD EPYC, Intel Xeon).", "optB88-vdW single point on a slab, with a search for lower electronic states, 2 runs (76 to 81 atoms): 71 to 83 s each on 16 vCPUs (AMD EPYC, Intel Xeon).", "RPBE single point on a slab, with a search for lower electronic states, 2 runs (76 to 81 atoms): 64 to 78 s each on 16 vCPUs (AMD EPYC).", "rev-vdW-DF2 force constants of an adsorbate by finite differences in the DFT code (81 atoms): 730 s on 16 vCPUs (AMD EPYC)."]}